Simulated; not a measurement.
{"formula": "Y3In3Al2", "space_group": "Cmcm", "property": "orbital make-up of the electronic states", "method": {"name": "r²SCAN, with Löwdin's projections of the states", "program": "our DFT code", "known_error": "In our tests on 61 crystals, our DFT code and VASP agreed within 0.05 eV on a centre and 1 point on a share nine times in ten, but another choice of orbitals often changes a share by 10 to 60% of itself, and typically moves a centre by 0.1 eV, or by 0.3 for an early metal's d and 0.7 for a metal's p."}, "notes": ["Our DFT code projects the states on free atoms' orbitals, made orthogonal by Löwdin's method, and our own script averages over energy, so counts and shares are approximate.", "A shell's centre is the mean energy of the middle 80% of its filled states, over all its element's atoms, and its marks are the means around their 10% and 90% points. Its count includes its share of the bonds, so a formally empty shell has one too.", "Energies are from the Fermi level, and states are counted down to −17 eV. A shell may have gaps between its marks, so its centre is a mean and needn't be a level. Weight in a distant band can pull a mark far out, and the centre too.", "Densities of states are of both spins, and are converged to about 5%, except beside narrow peaks and in dips. Those at the Fermi level are averaged over about 0.1 eV, so beside a steep edge they take in its tail.", "The rest of the states lies in shells that aren't named, such as most elements' outer s, or in no orbital, as between the atoms. Most metals' empty p shells aren't projected on, so their neighbours' counts and shares take in part of that weight.", "The d shell of Y is wide enough to take in part of the neighbours' states, so its weight in the filled states and at the Fermi level can be too high.", "These states are calculated without spin–orbit coupling, which would split In 5p."], "values": {"filled_shells": {"Y 4d": {"electrons_per_atom": 2.1, "centre_eV": -1.69, "lower_mark_eV": -5.6, "upper_mark_eV": -0.2}, "In 5s": {"electrons_per_atom": 1.0, "centre_eV": -6.05, "lower_mark_eV": -8.3, "upper_mark_eV": -2.5}, "In 5p": {"electrons_per_atom": 2.3, "centre_eV": -2.56, "lower_mark_eV": -6.2, "upper_mark_eV": -0.7}, "Al 3p": {"electrons_per_atom": 2.2, "centre_eV": -2.84, "lower_mark_eV": -6.8, "upper_mark_eV": -0.7}}, "states_at_the_fermi_level_per_eV_per_atom": 0.68, "mean_states_per_eV_per_atom_in_ranges_from_the_fermi_level": {"−1.5 to 0 eV": 0.61, "−0.3 to 0 eV": 0.71, "0 to 0.3 eV": 0.57, "0 to 1.5 eV": 0.45}, "shares_at_the_fermi_level_percent": {"Y 4d": 65, "In 5p": 17, "Al 3p": 9, "In 5s": 2, "the rest": 7}, "states_at_the_fermi_level_per_eV_per_atom_of_its_element": {"Y 4d": 1.19, "In 5s": 0.032, "In 5p": 0.31, "Al 3p": 0.25}}, "structure": {"cell": {"a": 4.527, "b": 11.228, "c": 15.416}, "sites": [["Y", "4c", 0, 0.1508, 0.25], ["Y", "8f", 0, 0.4262, 0.1132], ["In", "4c", 0, 0.8708, 0.25], ["In", "8f", 0, 0.1228, 0.038], ["Al", "8f", 0, 0.2856, 0.612]], "relaxed_in": "r²SCAN", "starting_structure": "a calculated one from the Alexandria database"}, "ground_state": {"method": "r²SCAN", "program": "our DFT code", "energy_above_hull_meV_per_atom": 53, "magnetic_order": "none"}, "notes_on_the_results": {"notes": ["Within 1.5 eV of the Fermi level the density of states, per eV and atom and averaged over about 0.1 eV, is highest (0.89) at −1.35 eV. It stays above half of that from −2.43 to −0.93 eV, which reaches beyond those 1.5 eV. Within 1.5 eV of the Fermi level it is lowest (0.33) at +1.30 eV."]}, "run_times": {"this_property": ["Our DFT code, r²SCAN single point with density of states (16 atoms, 243 k-points, 1,280-point k-mesh for the density of states): 40 s on 16 vCPUs (AMD EPYC)."]}}